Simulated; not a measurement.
{"material": "amorphous SiO₂/largely crystalline HfO₂ with an oxide layer of 75% Pr and 25% Sc", "family": "dipole layers between amorphous silica and largely crystalline hafnia", "design": {"dopant": "Pr", "codopant": "Sc", "share": 25}, "added_cations_1e14_per_cm2": {"Pr": 5.44, "Sc": 1.81}, "method": "Learned potentials made this structure. NEP89 quenched the two films, and PET-MAD relaxed them, and then, with every mass set to 25 u, melted the middle of the stack at 5000 K, held it at 3200 K for 4.5 ps, cooled it to 1400 K in 9 ps and then to 100 K, and relaxed it. r²SCAN in our DFT code at 500 eV (PAW, Γ point, dipole correction) then relaxed it for up to 12 steps, towards 0.12 eV/Å. Atoms tagged 0 stayed where the potentials put them, and those tagged 2 moved as one body. The undoped stacks' and crystalline oxides' values were calculated beforehand in our DFT code, with the same PAW files. A threshold shift is the vacuum step of a blank, which is the same stack with a layer of HfO₂, less this stack's. The learned potential is poor for open 4f shells, so it melted La in place of Pr, and only the DFT relaxation tells the two apart. There Pr is trivalent, with its 4f electrons held in the core, so their levels are left out of the gap.", "check_against_measurements": "This method missed its check: for six elements, differences between mean shifts were 0.32 V off, where 0.25 was allowed and predicting no change gives 0.44. That supports a large change's direction, and not its size. The other quantities are unchecked. No measured shift was compared for Pr. Measured with Sc alone, in other stacks: −0.05 V for a whole film of its oxide, with fixed charge taken out (Adachi et al., ECS Transactions 11(4), 157, 2007).", "limits": "There is no silicon channel, gate metal or fixed charge, and the layer was put at the interface by hand. The potentials have no explicit long-range electrostatics. PET-MAD's energies favour large dipoles more than r²SCAN's do, so it probably exaggerates differences between layers. The slab's free faces can set its gap. The melt's height is fixed by an assumed volume for each oxide, which the added thickness mostly repeats.", "note": "This is one small glass. Its step scatters from glass to glass by 0.6 to 1.2 V, depending on the layer, so only the mean of many is a prediction. A state's shares are as our DFT code divides it among the atoms, and another division would give other shares.", "caution": "Some of these results are doubtful; see the notes after them.", "zero_of_the_shifts": "The blank only adds HfO₂ to HfO₂, which should shift nothing, yet its vacuum step lies 0.26 ± 0.05 V from that of the stack with no layer, for an unknown cause. So the zero of these shifts is unsure by about that much, and those from the blank were mostly more negative than the measured ones.", "threshold_shift_of_all_cells_V": {"mean": -0.651, "standard_error": 0.072, "cells": 128, "mean_from_the_stack_with_no_layer": -0.387}, "r2SCAN": {"vacuum_step_hafnia_less_silica_eV": -1.161, "slab_gap_eV": 4.285, "highest_filled_state_shares": {"O": 0.95, "Si": 0.02, "Hf": 0.0, "Pr": 0.0, "Sc": 0.02}, "lowest_empty_state_shares": {"O": 0.41, "Si": 0.01, "Hf": 0.05, "Pr": 0.42, "Sc": 0.11}, "threshold_shift_V": 0.185, "largest_force_left_eV_per_angstrom": 0.181, "dopants": {"Pr": {"effective_coordination_number": 5.53, "oxygen_bond_angstrom": 2.426, "share_of_its_oxygens_on_Si": 0.33, "share_of_its_oxygens_on_Hf": 0.7}, "Sc": {"effective_coordination_number": 4.33, "oxygen_bond_angstrom": 2.024, "share_of_its_oxygens_on_Si": 0.75, "share_of_its_oxygens_on_Hf": 0.38}}, "Si_O_Si_bridges": 43, "oxygens_on_one_Si": 11, "O_O_bonds": 0}, "structure_from_the_learned_potentials": {"cell_angstrom": [10.5, 10.5, 29.0], "elements": "O O O O O O Si O Si Si Si O O O O O Si Si Si O O O O O O Si Si Si O O O Si O O O O Si O O O O Si O O O O Si Si O O Si Si O O Si O O O O O Si Si Si Si O O O Si O O O Si O O Hf O O Hf O Hf O O O Hf O Hf O O O O Hf O Hf Hf Hf Hf O O O O O O Hf O O O Hf O Hf O O O O Hf O O Hf Hf O O O Hf O O Hf O Hf O O O Hf Hf O O O Hf Hf O O O O Hf O O O O O O O Pr O Pr Pr Pr Pr Sc O O O O Sc O O Pr", "tags": "10111001101101000101001001100010000101111001000010001111001111100101010121112212222122111221211121121122211112112222121221122112211122122111222111111111111111111111", "positions_angstrom": [[7.816, 2.644, 9.636], [5.072, 6.774, 6.345], [3.602, 6.753, 10.339], [7.871, 4.365, 11.521], [10.397, 8.798, 12.405], [7.881, 7.636, 6.008], [1.552, 8.604, 6.351], [3.702, 0.626, 10.249], [4.236, 5.489, 9.583], [4.148, 9.952, 6.183], [8.388, 0.331, 11.58], [3.668, 4.116, 10.234], [2.979, 3.093, 6.253], [3.437, 2.338, 12.259], [3.766, 5.393, 8.075], [9.77, 1.144, 8.44], [4.413, 2.364, 6.484], [6.61, 8.819, 16.754], [8.202, 1.289, 8.844], [5.837, 5.733, 9.639], [1.189, 4.68, 7.834], [5.832, 3.13, 6.176], [1.881, 0.326, 12.266], [2.469, 7.542, 7.215], [9.342, 5.638, 5.287], [2.122, 7.068, 10.911], [3.44, 0.722, 11.868], [9.357, 4.074, 5.734], [6.7, 7.83, 8.2], [0.802, 9.751, 7.214], [1.089, 6.597, 9.766], [0.252, 5.694, 8.695], [4.373, 0.968, 5.636], [9.897, 6.681, 7.695], [2.63, 5.498, 5.752], [8.059, 6.831, 10.341], [3.447, 0.871, 8.637], [7.712, 1.743, 12.145], [0.58, 9.953, 9.852], [5.705, 2.924, 11.248], [9.468, 6.035, 12.352], [7.42, 2.819, 6.456], [1.883, 1.278, 8.454], [4.454, 4.839, 12.566], [0.444, 3.66, 5.646], [4.423, 2.023, 8.072], [1.805, 4.212, 6.378], [0.62, 0.262, 8.453], [7.676, 9.72, 12.557], [3.784, 10.035, 7.776], [9.432, 7.019, 6.155], [6.34, 7.835, 6.622], [8.469, 3.18, 18.002], [9.76, 4.926, 9.752], [6.608, 7.187, 9.68], [2.1, 6.17, 12.333], [8.34, 2.939, 5.048], [7.462, 1.465, 7.389], [0.337, 3.746, 14.182], [4.55, 10.421, 12.781], [4.282, 3.539, 11.604], [8.835, 5.53, 10.939], [3.46, 6.017, 13.195], [3.541, 6.37, 6.8], [8.438, 3.956, 7.132], [7.934, 0.14, 9.997], [2.795, 9.296, 5.478], [7.286, 2.944, 11.118], [5.598, 9.187, 6.058], [9.961, 0.6, 11.847], [0.24, 7.899, 5.611], [0.826, 9.748, 11.467], [7.771, 3.092, 21.934], [9.616, 7.066, 14.763], [10.262, 4.428, 17.868], [6.868, 7.309, 13.493], [7.771, 10.093, 21.935], [3.933, 1.338, 22.431], [1.101, 5.273, 16.75], [1.267, 6.587, 23.526], [7.815, 1.34, 23.891], [10.299, 6.589, 22.132], [10.298, 3.089, 22.134], [7.72, 3.016, 19.837], [2.562, 4.838, 23.902], [1.268, 3.087, 23.527], [1.323, 1.306, 19.64], [3.238, 0.346, 17.837], [0.568, 2.542, 17.119], [7.814, 4.839, 23.889], [6.522, 3.086, 23.521], [5.913, 7.489, 16.152], [9.185, 4.838, 22.419], [2.495, 3.043, 19.831], [4.874, 4.963, 18.464], [0.586, 0.671, 17.859], [0.121, 1.337, 23.947], [7.311, 4.724, 14.428], [9.669, 6.437, 18.43], [5.375, 1.336, 23.952], [8.999, 4.851, 16.259], [5.901, 2.066, 16.379], [1.268, 10.086, 23.527], [0.121, 4.839, 23.948], [2.521, 6.591, 21.945], [6.421, 5.925, 19.194], [5.777, 6.11, 14.791], [3.569, 3.154, 18.048], [5.015, 1.453, 18.124], [10.297, 10.087, 22.136], [9.313, 10.398, 18.09], [8.822, 1.386, 20.3], [5.046, 10.087, 22.139], [6.522, 6.586, 23.52], [2.562, 1.341, 23.904], [5.374, 8.336, 23.952], [8.064, 10.104, 19.636], [9.185, 1.338, 22.419], [6.404, 0.501, 19.152], [2.52, 3.092, 21.944], [7.772, 6.591, 21.934], [8.132, 6.595, 19.732], [3.733, 4.723, 20.26], [2.562, 8.34, 23.901], [3.934, 8.337, 22.43], [7.401, 8.486, 18.168], [9.39, 5.113, 14.316], [5.375, 4.837, 23.952], [7.814, 8.339, 23.889], [0.765, 10.092, 16.077], [2.72, 10.127, 19.794], [7.391, 3.548, 16.254], [0.12, 8.336, 23.949], [5.046, 3.087, 22.139], [1.305, 9.174, 18.709], [6.522, 10.086, 23.521], [9.185, 8.337, 22.419], [3.591, 5.546, 14.748], [8.789, 4.727, 20.271], [8.904, 8.375, 20.34], [5.046, 6.586, 22.138], [3.933, 4.837, 22.431], [2.52, 10.093, 21.945], [5.921, 3.127, 19.045], [8.35, 2.12, 15.08], [1.06, 4.362, 19.458], [2.5, 1.428, 15.031], [7.813, 9.315, 15.719], [4.32, 7.384, 13.358], [0.272, 1.499, 14.183], [5.886, 8.25, 10.612], [6.76, 0.675, 14.648], [3.081, 9.951, 15.709], [2.484, 3.762, 15.917], [2.062, 6.705, 19.497], [8.839, 7.906, 13.104], [3.597, 8.425, 20.287], [3.536, 6.26, 17.949], [5.477, 10.004, 16.622], [5.748, 4.794, 16.515], [5.673, 8.614, 12.436], [2.087, 8.612, 11.252], [3.874, 1.361, 20.229], [9.768, 8.216, 16.827]]}, "structure_after_r2SCAN": {"cell_angstrom": [10.5, 10.5, 29.0], "elements": "O O O O O O Si O Si Si Si O O O O O Si Si Si O O O O O O Si Si Si O O O Si O O O O Si O O O O Si O O O O Si Si O O Si Si O O Si O O O O O Si Si Si Si O O O Si O O O Si O O Hf O O Hf O Hf O O O Hf O Hf O O O O Hf O Hf Hf Hf Hf O O O O O O Hf O O O Hf O Hf O O O O Hf O O Hf Hf O O O Hf O O Hf O Hf O O O Hf Hf O O O Hf Hf O O O O Hf O O O O O O O Pr O Pr Pr Pr Pr Sc O O O O Sc O O Pr", "tags": "10111001101101000101001001100010000101111001000010001111001111100101010121112212222122111221211121121122211112112222121221122112211122122111222111111111111111111111", "positions_angstrom": [[7.807, 2.64, 9.618], [5.072, 6.774, 6.345], [3.62, 6.839, 10.255], [7.848, 4.387, 11.463], [10.36, 8.81, 12.356], [7.881, 7.636, 6.008], [1.552, 8.604, 6.351], [3.71, 0.636, 10.247], [4.258, 5.539, 9.569], [4.148, 9.952, 6.183], [8.369, 0.314, 11.498], [3.669, 4.186, 10.235], [2.979, 3.093, 6.253], [3.409, 2.41, 12.205], [3.766, 5.393, 8.075], [9.77, 1.144, 8.44], [4.413, 2.364, 6.484], [6.649, 8.65, 16.289], [8.202, 1.289, 8.844], [5.859, 5.745, 9.638], [1.189, 4.68, 7.834], [5.832, 3.13, 6.176], [1.854, 0.359, 12.233], [2.469, 7.542, 7.215], [9.342, 5.638, 5.287], [2.126, 7.124, 10.812], [3.407, 0.797, 11.847], [9.357, 4.074, 5.734], [6.7, 7.83, 8.2], [0.802, 9.751, 7.214], [1.102, 6.681, 9.665], [0.252, 5.694, 8.695], [4.373, 0.968, 5.636], [9.897, 6.681, 7.695], [2.63, 5.498, 5.752], [8.102, 6.842, 10.334], [3.447, 0.871, 8.637], [7.696, 1.721, 12.076], [0.584, 9.921, 9.82], [5.697, 2.937, 11.242], [9.457, 6.024, 12.413], [7.42, 2.819, 6.456], [1.883, 1.278, 8.454], [4.509, 4.929, 12.532], [0.444, 3.66, 5.646], [4.423, 2.023, 8.072], [1.805, 4.212, 6.378], [0.62, 0.262, 8.453], [7.631, 9.711, 12.446], [3.784, 10.035, 7.776], [9.432, 7.019, 6.155], [6.34, 7.835, 6.622], [8.4, 2.957, 17.664], [9.814, 4.946, 9.803], [6.65, 7.188, 9.679], [2.065, 6.156, 12.166], [8.34, 2.939, 5.048], [7.462, 1.465, 7.389], [0.364, 3.781, 13.956], [4.48, 10.496, 12.818], [4.296, 3.601, 11.587], [8.863, 5.547, 10.988], [3.383, 6.095, 13.079], [3.541, 6.37, 6.8], [8.438, 3.956, 7.132], [7.911, 0.107, 9.933], [2.795, 9.296, 5.478], [7.278, 2.964, 11.095], [5.598, 9.187, 6.058], [9.938, 0.606, 11.754], [0.24, 7.899, 5.611], [0.799, 9.748, 11.437], [7.699, 2.997, 21.502], [9.706, 7.16, 14.689], [9.975, 4.385, 17.656], [6.82, 7.231, 13.233], [7.699, 9.998, 21.503], [3.86, 1.243, 22.0], [0.493, 5.273, 16.151], [1.195, 6.492, 23.095], [7.743, 1.245, 23.46], [10.227, 6.494, 21.701], [10.226, 2.994, 21.703], [7.556, 2.773, 19.428], [2.49, 4.743, 23.471], [1.196, 2.992, 23.095], [1.309, 1.214, 19.221], [3.301, 0.181, 17.458], [0.426, 2.587, 16.814], [7.742, 4.745, 23.458], [6.45, 2.992, 23.089], [6.074, 7.206, 15.895], [9.113, 4.743, 21.987], [2.393, 2.986, 19.435], [4.765, 4.979, 18.059], [0.531, 0.721, 17.441], [0.049, 1.243, 23.515], [7.355, 4.654, 14.233], [9.755, 6.445, 18.268], [5.303, 1.242, 23.521], [8.55, 5.0, 16.302], [5.79, 1.926, 16.056], [1.196, 9.992, 23.095], [0.048, 4.744, 23.517], [2.449, 6.496, 21.514], [6.224, 6.087, 18.761], [5.783, 5.926, 14.469], [3.448, 3.033, 17.679], [4.893, 1.482, 17.814], [10.225, 9.992, 21.704], [9.291, 10.396, 17.72], [8.854, 1.277, 19.915], [4.974, 9.993, 21.708], [6.449, 6.492, 23.088], [2.49, 1.246, 23.472], [5.302, 8.242, 23.52], [8.015, 10.052, 19.231], [9.113, 1.243, 21.988], [6.478, 0.753, 18.849], [2.448, 2.997, 21.512], [7.7, 6.496, 21.502], [8.005, 6.529, 19.339], [3.654, 4.655, 19.859], [2.49, 8.245, 23.469], [3.862, 8.242, 21.998], [7.374, 8.53, 17.776], [9.56, 5.193, 14.486], [5.302, 4.742, 23.52], [7.742, 8.244, 23.457], [0.762, 10.127, 15.724], [2.67, 10.002, 19.342], [7.254, 3.451, 15.972], [0.048, 8.241, 23.517], [4.974, 2.992, 21.708], [1.23, 9.015, 18.34], [6.45, 9.991, 23.09], [9.113, 8.242, 21.987], [3.424, 5.601, 14.591], [8.635, 4.599, 19.744], [8.808, 8.307, 19.929], [4.974, 6.492, 21.706], [3.86, 4.742, 21.999], [2.448, 9.999, 21.513], [5.817, 3.22, 18.591], [8.37, 2.087, 14.899], [0.992, 4.322, 19.034], [2.418, 1.659, 14.827], [7.875, 9.153, 15.286], [4.214, 7.471, 13.212], [0.2, 1.57, 13.974], [5.898, 8.278, 10.552], [6.795, 0.589, 14.398], [3.103, 10.113, 15.168], [2.306, 3.906, 15.711], [1.876, 6.633, 19.153], [8.791, 7.926, 13.113], [3.541, 8.312, 19.862], [3.167, 5.926, 17.464], [5.478, 9.756, 16.015], [5.518, 4.614, 16.129], [5.644, 8.614, 12.359], [2.09, 8.646, 11.247], [3.826, 1.288, 19.821], [9.846, 8.245, 16.683]]}, "notes_on_the_results": {"known_limit": "Where our DFT code holds a lanthanide's 4f shell in the core, it uses pslibrary's PAW files with an added f projector. That projector was set by agreement with VASP, so a repeat in VASP isn't wholly independent. "}, "run_times": ["melt and quench of 2 cells with the learned potential PET-MAD, 64 runs (164 atoms): 2,229 to 6,141 s each on 4 vCPUs (AMD EPYC, Intel Xeon).", "r²SCAN relaxation in our DFT code, 128 runs (164 atoms): 141 to 1,591 s each on 16 vCPUs (AMD EPYC, Intel Xeon).", "HSE06 single point in our DFT code, 4 runs (164 atoms): 401 to 1,098 s each on 16 vCPUs (AMD EPYC, Intel Xeon)."]}